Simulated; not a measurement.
{"formula": "CsAcW2O7", "space_group": "P4/mmm", "property": "orbital make-up of the electronic states", "method": {"name": "r²SCAN+U (U = 3 eV on W), with Löwdin's projections of the states", "program": "our DFT code", "known_error": "In our tests on eleven compounds of Cr to Ni, VASP's U, which acts on other orbitals than our DFT code's, gave the d states 1 to 9 points more of the valence edge, in one made the lowest empty state another band's, and moved the d states' centre up by up to 0.4 eV and the anion's p down by up to 0.6 in the five where those were compared, while another choice of orbitals often changes a share by 10 to 60% of itself."}, "notes": ["Our DFT code projects the states on free atoms' orbitals, made orthogonal by Löwdin's method, and our own script averages over energy, so counts and shares are approximate.", "A shell's centre is the mean energy of the middle 80% of its filled states, over all its element's atoms, and its marks are the means around their 10% and 90% points. Its count includes its share of the bonds, so a formally empty shell has one too.", "What a shell has below the lowest energy that is counted, as in the 2s bands of N, O and F, is left out, so its count can be short.", "Energies are from the valence-band top, and states are counted down to −12 eV, or −17 for Cs 5p. A shell may have gaps between its marks, so its centre is a mean and needn't be a level. Weight in a distant band can pull a mark far out, and the centre too.", "The U lowers the filled states of the shell that it acts on and raises the empty ones, so these figures depend on its size.", "The shares of the highest filled and the lowest empty state are means over any states that are degenerate with them. Those within 0.3 eV can differ, since a flatter band nearby can outweigh that state.", "The rest of the states lies in shells that aren't named, such as most elements' outer s, or in no orbital, as between the atoms. Most metals' empty p shells aren't projected on, so their neighbours' counts and shares take in part of that weight.", "The empty d shell of Cs isn't projected on, so the other atoms' shares take in part of that weight.", "The d shell of Ac is wide enough to take in part of the neighbours' states, so its weight in the filled states can be too high.", "The f shell of Ac is empty in the free atom, so its count is mixed in from other states, and its weight in the filled states depends much on the projection.", "These states are calculated without spin–orbit coupling, which would split Cs 5p and W 5d.", "The remaining notes are on the crystal's structure and ground state.", "The gap in r²SCAN+U may be too narrow, but a U on Mo or W can also open a gap in a crystal that is really a metal.", "The magnetic orders were compared without spin–orbit coupling, which is strong on W, and can change which is lowest.", "r²SCAN+U can choose the wrong magnetic order, or give one to a crystal that really has none.", "A U can give moments to a compound with one d electron that really has none, as it does the metal SrVO₃, and VO₂, whose ions really pair."], "caution": "The crystal's structure or ground state is in some doubt; see the notes after the results.", "values": {"filled_shells": {"Cs 5p": {"electrons_per_atom": 6.0, "centre_eV": -8.99, "lower_mark_eV": -9.5, "upper_mark_eV": -8.1}, "Ac 6d": {"electrons_per_atom": 1.0, "centre_eV": -4.98, "lower_mark_eV": -7.2, "upper_mark_eV": -2.8}, "Ac 5f": {"electrons_per_atom": 0.4, "centre_eV": -4.55, "lower_mark_eV": -7.4, "upper_mark_eV": -2.6}, "W 5d": {"electrons_per_atom": 3.3, "centre_eV": -5.41, "lower_mark_eV": -7.3, "upper_mark_eV": -0.7}, "O 2p": {"electrons_per_atom": 4.9, "centre_eV": -4.65, "lower_mark_eV": -7.1, "upper_mark_eV": -2.9}}, "shares_within_0.3_eV_of_the_valence_band_top_percent": {"W 5d": 54, "O 2p": 41, "Ac 6d": 2, "Ac 5f": 1, "the rest": 2}, "shares_within_0.3_eV_of_the_conduction_band_bottom_percent": {"W 5d": 67, "O 2p": 23, "Ac 5f": 1, "Ac 6d": 1, "the rest": 8}, "shares_of_the_highest_filled_state_percent": {"W 5d": 53, "O 2p": 42, "Ac 6d": 2, "Ac 5f": 1, "the rest": 1}, "shares_of_the_lowest_empty_state_percent": {"W 5d": 67, "O 2p": 20, "Ac 5f": 1, "Ac 6d": 1, "the rest": 11}}, "structure": {"cell": {"a": 3.972, "c": 10.959}, "sites": [["Cs", "1a", 0, 0, 0], ["Ac", "1b", 0, 0, 0.5], ["W", "2h", 0.5, 0.5, 0.3012], ["O", "1d", 0.5, 0.5, 0.5], ["O", "2h", 0.5, 0.5, 0.1421], ["O", "4i", 0, 0.5, 0.3341]], "relaxed_in": "r²SCAN+U (U = 3 eV on W)", "starting_structure": "a calculated one from the Alexandria database"}, "ground_state": {"method": "r²SCAN+U", "program": "our DFT code", "energy_above_hull_meV_per_atom": 28, "magnetic_order": "antiferromagnetic"}, "notes_on_the_results": {"notes": ["The highest energy at which Cs 5p holds most of the states is −8.35 eV, and the next band begins 0.15 eV above that.", "The remaining notes are on the crystal's structure and ground state.", "The lowest calculated mixture of competing phases rests on the fitted energy of W, with which that metal's compounds are usually off by 0.1 eV for each of its atoms, and seldom by over 0.3. Alloys and other metal-rich compounds of W are left out in r²SCAN+U, and one of them might lower the mixture.", "The electrons with a U may settle in several states, and this is the lowest that a search found in this cell."]}, "run_times": {"this_property": ["Our DFT code, r²SCAN+U single point with density of states (22 atoms, 5×5×5 k-mesh, 10×10×10 k-mesh for the density of states, spin-polarised): 59 s on 16 vCPUs (Intel Xeon)."]}}